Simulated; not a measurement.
{"formula": "C20H15FN2O2", "space_group": "P-1", "property": "refractive index and optical absorption", "method": {"name": "r²SCAN+rVV10 by independent particles, moved to HSE06's gap, without excitons, local fields, phonons or spin–orbit coupling", "program": "dft", "known_error": "In our tests on three crystals of molecules or rare-gas atoms the refractive index was 6 to 9% too high, partly because their relaxed cells are denser than the measured ones."}, "notes": ["Local fields, which are strong in a molecule or a molecular ion, would lower the index most along its bonds, and can halve the birefringence, though they hardly changed a carbonate's.", "The onsets rest on HSE06's gap, which is too narrow in such crystals, and leave out excitons, which lower a real edge and so take back much of that error, or reverse it. In our two tests, that gap lay 0.3 and 0.4 eV above the measured edge of absorption.", "Coordinates of k are in the reciprocal axes of the conventional cell.", "The remaining notes are on the crystal's structure and ground state.", "In a crystal of molecules, the gap in r²SCAN+rVV10 was typically 35 to 45% narrower than by G₀W₀ in our tests."], "values": {"refractive_index_at_long_wavelengths": 1.84, "electronic_permittivity": 3.39, "refractive_index_at_589_nm": 1.91, "refractive_index_at_589_nm_by_polarisation": {"at 22° from b": 1.53, "at 10° from a": 2.01, "at 24° from c": 2.13}, "birefringence_at_long_wavelengths": 0.513, "birefringence_at_589_nm": 0.6, "abbe_number": 15, "onset_of_direct_absorption_at_1_per_μm_eV": 3.68, "onset_above_band_gap_eV": 0.03, "onset_of_direct_absorption_at_10_per_μm_eV": 3.99, "direct_absorption_at_589_nm_per_μm": 0, "efficiency_of_an_ideal_solar_cell_0.5_μm_thick_by_direct_absorption_percent": 0.6}, "structure": {"cell": {"a": 7.17, "b": 7.246, "c": 15.937, "alpha": 80.13, "beta": 78.11, "gamma": 67.36}, "sites": [["C", "2i", -0.0029, 0.2202, 0.0353], ["C", "2i", 0.0691, 0.6124, 0.6608], ["C", "2i", 0.0925, 0.5312, 0.7444], ["C", "2i", 0.0963, 0.1765, 0.5644], ["C", "2i", 0.1548, 0.0237, 0.7163], ["C", "2i", 0.1851, 0.26, 0.9946], ["C", "2i", 0.2036, 0.8751, 0.8654], ["C", "2i", 0.2377, 0.6268, 0.6005], ["C", "2i", 0.2261, 0.0953, 0.6344], ["C", "2i", 0.2795, 0.9481, 0.7804], ["C", "2i", 0.2861, 0.462, 0.7709], ["C", "2i", 0.3199, 0.3752, 0.8564], ["C", "2i", 0.3253, 0.6626, 0.1801], ["C", "2i", 0.3491, 0.5859, 0.2636], ["C", "2i", 0.4272, 0.5624, 0.625], ["C", "2i", 0.4265, 0.0875, 0.62], ["C", "2i", 0.4569, 0.4796, 0.7103], ["C", "2i", 0.4448, 0.9882, 0.3184], ["C", "2i", 0.4813, 0.9413, 0.7627], ["C", "2i", 0.509, 0.3175, 0.8808], ["H", "2i", 0.0376, 0.4795, 0.2094], ["H", "2i", 0.0557, 0.8289, 0.4123], ["H", "2i", -0.0007, 0.0271, 0.7306], ["H", "2i", 0.0807, 0.3345, 0.3587], ["H", "2i", 0.0801, 0.3327, 0.542], ["H", "2i", 0.1649, 0.0902, 0.5088], ["H", "2i", 0.2153, 0.3553, 0.0327], ["H", "2i", 0.2182, 0.6907, 0.5349], ["H", "2i", 0.1791, 0.7092, 0.1582], ["H", "2i", 0.2207, 0.5717, 0.3102], ["H", "2i", 0.3148, 0.1163, 0.9916], ["H", "2i", 0.2904, 0.9887, 0.334], ["H", "2i", 0.4219, 0.1191, 0.1877], ["H", "2i", 0.4662, 0.7391, 0.0536], ["H", "2i", 0.4429, 0.4247, 0.421], ["O", "2i", 0.0179, 0.8535, 0.8808], ["O", "2i", 0.153, 0.3553, 0.9106], ["N", "2i", 0.1595, 0.7576, -0.0012], ["N", "2i", 0.2912, 0.8205, 0.9338], ["F", "2i", 0.5001, 0.8419, 0.4586]], "relaxed_in": "r²SCAN+rVV10", "starting_structure": "a measured one from the Crystallography Open Database"}, "ground_state": {"method": "r²SCAN+rVV10", "program": "dft", "energy_above_hull_meV_per_atom": 260, "magnetic_order": "none"}, "notes_on_the_results": {"notes": ["Every transition is moved up by 0.72 eV, which makes the least direct gap 3.68 eV, as in HSE06. The band gap in HSE06 is 3.65 eV, and without phonons nothing is absorbed between the two.", "The transition across r²SCAN+rVV10's least direct gap, at a point near k = (0.06, 0.47, −0.28), is weak: its Kane energy 2|p|²/m is 0.07 eV, as a mean over polarisations. The first transition at that point whose mean Kane energy is 1 eV or more lies 0.77 eV higher.", "Some polarisation reaches 1 per μm at 3.68 eV, and at 3.79 eV all of them do, a spread of 0.12 eV. The first polarisation lies at 49° from a and the last at 21° from b, 88° apart.", "Up to 11 eV, the mean ε₂, smoothed by 0.1 eV, has 6 peaks, of which the lowest in energy and the most prominent are 1.9 at 4.1 eV, 6.3 at 4.6 eV, 5.1 at 5.2 eV and 2.0 at 7.4 eV.", "The remaining notes are on the crystal's structure and ground state.", "Its volume ends 8% smaller than in the measured structure from which it began. The calculation leaves out thermal and zero-point expansion."]}, "run_times": {"this_property": ["HSE06 single point with band energies (80 atoms, 12 k-points, bands at 8 k-points): 70 s on 32 vCPUs (Intel Xeon).", "r²SCAN+rVV10 single point with independent-particle optics (80 atoms, 24 k-points, 12-point k-mesh for the optics, 309 bands, k·p interpolation between the k-points): 40 s on 16 vCPUs (AMD EPYC).", "r²SCAN+rVV10 single point with independent-particle optics (80 atoms, 24 k-points, 1 k-point for the optics, 110 empty bands): 91 s on 16 vCPUs (Intel Xeon).", "Together these used 72 vCPU-minutes."]}}